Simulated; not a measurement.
{"material": "amorphous SiO₂/largely crystalline HfO₂ with an oxide layer of 75% Be and 25% Tb", "family": "dipole layers between amorphous silica and largely crystalline hafnia", "design": {"dopant": "Be", "codopant": "Tb", "share": 25}, "added_cations_1e14_per_cm2": {"Be": 5.44, "Tb": 1.81}, "method": "Learned potentials made this structure. NEP89 quenched the two films, and PET-MAD relaxed them, and then, with every mass set to 25 u, melted the middle of the stack at 5000 K, held it at 3200 K for 4.5 ps, cooled it to 1400 K in 9 ps and then to 100 K, and relaxed it. r²SCAN in our DFT code at 500 eV (PAW, Γ point, dipole correction) then relaxed it for up to 12 steps, towards 0.12 eV/Å. Atoms tagged 0 stayed where the potentials put them, and those tagged 2 moved as one body. The undoped stacks' and crystalline oxides' values were calculated beforehand in our DFT code, with the same PAW files. A threshold shift is the vacuum step of a blank, which is the same stack with a layer of HfO₂, less this stack's. The learned potential is poor for open 4f shells, so it melted Y in place of Tb, and only the DFT relaxation tells the two apart. There Tb is trivalent, with its 4f electrons held in the core, so their levels are left out of the gap.", "check_against_measurements": "This method missed its check: for six elements, differences between mean shifts were 0.32 V off, where 0.25 was allowed and predicting no change gives 0.44. That supports a large change's direction, and not its size. The other quantities are unchecked. No measured shift was compared for Be. No measured shift was compared for Tb.", "limits": "There is no silicon channel, gate metal or fixed charge, and the layer was put at the interface by hand. The potentials have no explicit long-range electrostatics. PET-MAD's energies favour large dipoles more than r²SCAN's do, so it probably exaggerates differences between layers. The slab's free faces can set its gap. The melt's height is fixed by an assumed volume for each oxide, which the added thickness mostly repeats.", "note": "This is one small glass. Its step scatters from glass to glass by 0.6 to 1.2 V, depending on the layer, so only the mean of many is a prediction. A state's shares are as our DFT code divides it among the atoms, and another division would give other shares.", "caution": "Some of these results are doubtful; see the notes after them.", "zero_of_the_shifts": "The blank only adds HfO₂ to HfO₂, which should shift nothing, yet its vacuum step lies 0.26 ± 0.05 V from that of the stack with no layer, for an unknown cause. So the zero of these shifts is unsure by about that much, and those from the blank were mostly more negative than the measured ones. This layer's mean shift is negative from the blank and positive from the stack with no layer, so the calculation doesn't show which way it moves a threshold.", "threshold_shift_of_all_cells_V": {"mean": -0.131, "standard_error": 0.073, "cells": 128, "mean_from_the_stack_with_no_layer": 0.133}, "r2SCAN": {"vacuum_step_hafnia_less_silica_eV": -0.133, "slab_gap_eV": 4.109, "highest_filled_state_shares": {"Si": 0.0, "O": 0.96, "Hf": 0.04, "Tb": 0.0, "Be": 0.0}, "lowest_empty_state_shares": {"Si": 0.2, "O": 0.59, "Hf": 0.16, "Tb": 0.01, "Be": 0.03}, "threshold_shift_V": -1.375, "largest_force_left_eV_per_angstrom": 0.088, "dopants": {"Be": {"effective_coordination_number": 3.13, "oxygen_bond_angstrom": 1.579, "share_of_its_oxygens_on_Si": 0.61, "share_of_its_oxygens_on_Hf": 0.61}, "Tb": {"effective_coordination_number": 6.0, "oxygen_bond_angstrom": 2.314, "share_of_its_oxygens_on_Si": 0.29, "share_of_its_oxygens_on_Hf": 0.86}}, "Si_O_Si_bridges": 39, "oxygens_on_one_Si": 18, "O_O_bonds": 0}, "structure_from_the_learned_potentials": {"cell_angstrom": [10.5, 10.5, 28.0], "elements": "Si O O O O O O Si O Si O O Si O Si Si O O O O O O O Si O Si Si Si O Si O O Si O Si O O O Si Si O O O O O O Si Si O O O O O O Si Si O O O O O Si Si O O O O Si O Si O Si O Hf Hf O Hf Hf Hf O O Hf Hf O O Hf Hf O Hf O O O O O O O Hf O Hf Hf O O O Hf O O O O O O Hf O O Hf O O O Hf O O O Hf O O O Hf O Hf O O O O O O O Hf Hf O Hf Hf O O O O O Tb O Be Be Be Be O O O Be O Tb O Be O O", "tags": "00010101010100010110011010101001110000010110100111100011001011001011111012222121222122121121212221111221221122111111122222211221112121211221211111111111111111111", "positions_angstrom": [[4.192, 7.309, 6.264], [10.113, 2.678, 6.94], [5.676, 0.878, 5.142], [1.891, 3.342, 13.027], [7.445, 2.252, 6.648], [0.876, 6.557, 13.823], [2.158, 2.069, 6.419], [5.372, 9.69, 11.188], [2.629, 6.923, 6.037], [7.867, 5.763, 13.562], [1.363, 6.406, 8.365], [1.031, 7.083, 10.968], [7.486, 5.762, 8.598], [6.693, 7.176, 8.485], [5.198, 10.013, 5.961], [9.383, 0.151, 9.439], [8.448, 8.192, 6.398], [8.655, 3.106, 11.031], [9.785, 10.348, 10.972], [10.499, 6.681, 5.997], [5.989, 3.708, 5.274], [1.465, 2.147, 10.858], [1.128, 8.91, 12.712], [3.377, 1.341, 7.214], [0.533, 0.743, 13.357], [1.363, 6.176, 6.737], [10.407, 10.061, 12.478], [5.959, 2.256, 6.024], [4.697, 8.946, 12.438], [1.162, 3.162, 7.1], [6.44, 9.789, 6.982], [3.134, 6.777, 12.46], [1.064, 5.84, 9.906], [0.36, 0.66, 8.882], [8.837, 1.728, 7.245], [5.156, 6.067, 5.905], [8.263, 9.516, 8.801], [6.666, 4.734, 7.644], [5.213, 7.354, 9.102], [8.873, 4.677, 10.946], [4.788, 8.552, 5.358], [3.893, 3.129, 11.084], [4.59, 6.269, 10.102], [4.737, 2.256, 7.124], [4.685, 0.633, 11.021], [1.644, 3.34, 8.656], [6.424, 5.077, 6.05], [5.216, 2.177, 11.067], [6.249, 2.399, 9.875], [6.078, 4.416, 17.028], [6.376, 6.312, 13.239], [8.926, 6.031, 7.915], [8.643, 1.626, 8.852], [3.774, 10.405, 6.63], [4.904, 4.899, 16.008], [7.524, 9.87, 13.136], [4.245, 7.67, 7.862], [7.83, 5.786, 5.55], [5.291, 8.798, 9.873], [1.404, 4.589, 6.414], [7.61, 5.249, 10.084], [1.496, 7.277, 12.54], [8.938, 6.659, 6.404], [8.978, 0.225, 6.632], [8.596, 6.78, 14.619], [2.813, 1.052, 8.712], [10.229, 4.986, 10.089], [1.519, 1.764, 9.317], [8.858, 5.589, 12.279], [2.36, 3.352, 11.531], [6.954, 9.874, 11.633], [8.029, 9.513, 7.19], [5.741, 9.442, 17.052], [9.521, 1.557, 22.431], [4.273, 9.39, 21.33], [0.774, 7.951, 22.855], [6.022, 1.555, 22.432], [0.394, 2.073, 16.648], [9.521, 6.806, 22.43], [4.198, 9.583, 19.197], [2.523, 8.274, 21.038], [7.771, 9.393, 21.333], [2.522, 6.803, 22.427], [4.224, 4.206, 19.232], [0.768, 5.511, 22.797], [0.772, 4.14, 21.329], [9.512, 4.938, 18.471], [7.767, 5.513, 22.804], [2.459, 0.166, 18.774], [0.823, 9.576, 19.05], [7.773, 2.705, 22.857], [10.324, 0.233, 16.602], [6.022, 3.026, 21.042], [7.895, 4.258, 14.216], [7.773, 7.954, 22.858], [4.271, 7.952, 22.856], [7.77, 4.143, 21.332], [1.389, 5.494, 16.858], [4.772, 7.477, 13.683], [6.05, 10.451, 18.788], [7.847, 9.516, 19.015], [2.522, 3.023, 21.036], [4.27, 2.702, 22.856], [4.081, 8.315, 16.872], [7.767, 0.264, 22.806], [9.51, 0.304, 20.846], [5.05, 4.12, 14.616], [7.124, 1.602, 18.125], [0.774, 2.702, 22.855], [2.517, 0.299, 20.845], [2.584, 5.253, 18.472], [9.627, 6.931, 18.066], [3.363, 7.022, 18.152], [3.663, 2.07, 16.451], [4.856, 6.519, 15.76], [2.919, 10.038, 16.894], [2.084, 1.628, 15.251], [0.772, 9.39, 21.329], [9.52, 8.278, 21.042], [6.017, 0.303, 20.846], [0.768, 0.261, 22.799], [4.272, 4.141, 21.329], [2.518, 5.549, 20.844], [7.455, 0.809, 13.862], [9.292, 4.879, 16.417], [6.022, 6.803, 22.431], [6.016, 5.552, 20.844], [5.933, 3.355, 18.676], [8.056, 2.415, 15.918], [0.825, 4.502, 19.22], [4.272, 0.26, 22.801], [2.033, 1.935, 17.879], [6.023, 8.276, 21.042], [4.642, 1.609, 18.258], [9.509, 5.553, 20.845], [6.48, 2.745, 14.274], [9.67, 8.887, 17.846], [9.521, 3.027, 21.042], [2.522, 1.554, 22.429], [0.091, 6.37, 15.718], [4.271, 5.51, 22.8], [10.434, 3.006, 14.928], [7.723, 4.177, 19.179], [9.633, 2.813, 17.978], [8.366, 8.883, 16.287], [7.264, 0.226, 15.958], [5.933, 2.496, 12.468], [3.517, 5.973, 11.085], [7.718, 2.495, 10.005], [1.055, 2.344, 13.936], [7.958, 8.09, 15.071], [2.26, 4.929, 10.728], [0.506, 8.249, 16.224], [3.452, 8.457, 14.922], [8.998, 3.685, 15.336], [3.585, 4.126, 16.708], [1.546, 9.824, 15.091], [6.798, 8.838, 14.224], [8.269, 2.401, 17.456], [5.341, 1.521, 15.514], [9.091, 9.387, 13.185]]}, "structure_after_r2SCAN": {"cell_angstrom": [10.5, 10.5, 28.0], "elements": "Si O O O O O O Si O Si O O Si O Si Si O O O O O O O Si O Si Si Si O Si O O Si O Si O O O Si Si O O O O O O Si Si O O O O O O Si Si O O O O O Si Si O O O O Si O Si O Si O Hf Hf O Hf Hf Hf O O Hf Hf O O Hf Hf O Hf O O O O O O O Hf O Hf Hf O O O Hf O O O O O O Hf O O Hf O O O Hf O O O Hf O O O Hf O Hf O O O O O O O Hf Hf O Hf Hf O O O O O Tb O Be Be Be Be O O O Be O Tb O Be O O", "tags": "00010101010100010110011010101001110000010110100111100011001011001011111012222121222122121121212221111221221122111111122222211221112121211221211111111111111111111", "positions_angstrom": [[4.192, 7.309, 6.264], [10.113, 2.678, 6.94], [5.676, 0.878, 5.142], [1.904, 3.371, 13.012], [7.445, 2.252, 6.648], [0.883, 6.732, 13.822], [2.158, 2.069, 6.419], [5.373, 9.722, 11.146], [2.629, 6.923, 6.037], [7.898, 5.82, 13.462], [1.363, 6.406, 8.365], [0.996, 7.071, 10.944], [7.486, 5.762, 8.598], [6.693, 7.176, 8.485], [5.198, 10.013, 5.961], [9.384, 0.161, 9.422], [8.448, 8.192, 6.398], [8.684, 3.098, 11.043], [9.755, 10.384, 10.95], [10.499, 6.681, 5.997], [5.989, 3.708, 5.274], [1.481, 2.148, 10.853], [1.154, 8.986, 12.585], [3.377, 1.341, 7.214], [0.508, 0.79, 13.312], [1.363, 6.176, 6.737], [10.391, 10.102, 12.444], [5.959, 2.256, 6.024], [4.672, 8.984, 12.38], [1.162, 3.162, 7.1], [6.44, 9.789, 6.982], [3.126, 6.823, 12.406], [1.064, 5.826, 9.896], [0.361, 0.666, 8.867], [8.837, 1.728, 7.245], [5.156, 6.067, 5.905], [8.263, 9.516, 8.801], [6.666, 4.734, 7.644], [5.213, 7.354, 9.102], [8.904, 4.666, 10.92], [4.788, 8.552, 5.358], [3.903, 3.148, 11.058], [4.597, 6.266, 10.094], [4.737, 2.256, 7.124], [4.687, 0.66, 10.946], [1.644, 3.34, 8.656], [6.424, 5.077, 6.05], [5.229, 2.196, 11.046], [6.269, 2.435, 9.861], [6.071, 4.507, 16.908], [6.414, 6.363, 13.093], [8.926, 6.031, 7.915], [8.643, 1.626, 8.852], [3.774, 10.405, 6.63], [4.89, 4.964, 15.888], [7.518, 9.907, 13.115], [4.245, 7.67, 7.862], [7.83, 5.786, 5.55], [5.309, 8.81, 9.841], [1.404, 4.589, 6.414], [7.626, 5.213, 10.064], [1.503, 7.338, 12.491], [8.938, 6.659, 6.404], [8.978, 0.225, 6.632], [8.601, 6.843, 14.511], [2.813, 1.052, 8.712], [10.246, 4.941, 10.033], [1.52, 1.764, 9.317], [8.922, 5.636, 12.203], [2.375, 3.36, 11.518], [6.944, 9.928, 11.612], [8.029, 9.513, 7.19], [5.788, 9.571, 16.964], [9.5, 1.716, 22.32], [4.252, 9.549, 21.219], [0.754, 8.11, 22.744], [6.001, 1.714, 22.321], [0.263, 2.099, 16.595], [9.5, 6.965, 22.319], [4.201, 9.692, 19.088], [2.502, 8.433, 20.927], [7.75, 9.552, 21.222], [2.502, 6.962, 22.316], [4.197, 4.351, 19.118], [0.748, 5.67, 22.686], [0.751, 4.299, 21.218], [9.491, 5.07, 18.401], [7.746, 5.672, 22.693], [2.465, 0.273, 18.689], [0.821, 9.706, 18.944], [7.752, 2.864, 22.746], [9.788, 0.412, 16.687], [6.002, 3.185, 20.931], [7.917, 4.328, 14.125], [7.752, 8.114, 22.747], [4.251, 8.111, 22.745], [7.75, 4.302, 21.221], [1.505, 5.751, 16.69], [4.828, 7.515, 13.623], [6.022, 10.6, 18.689], [7.831, 9.656, 18.915], [2.501, 3.182, 20.926], [4.249, 2.861, 22.745], [4.145, 8.443, 16.817], [7.746, 0.423, 22.695], [9.489, 0.463, 20.736], [5.086, 4.243, 14.472], [7.086, 1.749, 18.044], [0.754, 2.861, 22.744], [2.497, 0.458, 20.734], [2.59, 5.411, 18.348], [9.73, 7.043, 17.923], [3.416, 7.171, 18.097], [3.618, 2.1, 16.38], [4.857, 6.596, 15.68], [2.981, 10.189, 16.784], [2.002, 1.649, 15.196], [0.752, 9.549, 21.218], [9.5, 8.437, 20.931], [5.996, 0.462, 20.735], [0.748, 0.42, 22.688], [4.251, 4.3, 21.218], [2.498, 5.708, 20.734], [7.476, 0.838, 13.858], [9.35, 5.013, 16.334], [6.002, 6.962, 22.32], [5.995, 5.711, 20.733], [5.893, 3.49, 18.577], [8.05, 2.582, 15.869], [0.827, 4.665, 19.081], [4.252, 0.42, 22.69], [1.927, 1.982, 17.783], [6.002, 8.436, 20.932], [4.565, 1.721, 18.21], [9.489, 5.712, 20.734], [6.489, 2.809, 14.257], [9.626, 9.029, 17.818], [9.501, 3.187, 20.931], [2.501, 1.713, 22.318], [0.074, 6.602, 15.737], [4.251, 5.669, 22.689], [10.41, 3.062, 14.874], [7.679, 4.324, 19.063], [9.609, 2.984, 17.92], [8.331, 8.788, 16.258], [7.481, 0.298, 15.982], [5.94, 2.477, 12.45], [3.517, 5.984, 11.078], [7.73, 2.501, 10.034], [1.045, 2.392, 13.929], [7.894, 8.083, 15.023], [2.267, 4.933, 10.71], [0.524, 8.541, 16.151], [3.543, 8.561, 14.846], [9.012, 3.817, 15.264], [3.58, 4.173, 16.585], [1.712, 9.858, 14.898], [6.771, 8.846, 14.157], [8.231, 2.574, 17.409], [5.326, 1.65, 15.488], [9.085, 9.417, 13.148]]}, "notes_on_the_results": {"known_limit": "Where our DFT code holds a lanthanide's 4f shell in the core, it uses pslibrary's PAW files with an added f projector. That projector was set by agreement with VASP, so a repeat in VASP isn't wholly independent. "}, "run_times": ["melt and quench of 2 cells with the learned potential PET-MAD, 64 runs (161 atoms): 2,638 to 6,477 s each on 4 vCPUs (AMD EPYC, Intel Xeon).", "r²SCAN relaxation in our DFT code, 128 runs (161 atoms): 132 to 972 s each on 16 vCPUs (AMD EPYC, Intel Xeon).", "HSE06 single point in our DFT code, 4 runs (161 atoms): 801 to 875 s each on 16 vCPUs (AMD EPYC, Intel Xeon)."]}